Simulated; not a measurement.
{"formula": "MgGa2SnO6", "space_group": "R3", "property": "spin–orbit splittings at the band edges", "method": {"name": "r²SCAN with spin–orbit coupling", "program": "dft", "known_error": "In our tests on 11 semiconductors with no atom heavier than tellurium, r²SCAN's split-off energies were typically 5% under the measured ones (in Carrier and Wei, arXiv:cond-mat/0403409), while its gaps are usually too narrow, and its spin splittings have had only one test against measurement (Sakano et al., arXiv:1205.3005)."}, "notes": ["The bands, and so the gap, were made self-consistent with spin–orbit coupling, with no atom moved.", "Coordinates of k are in the reciprocal axes of the conventional cell.", "The remaining notes are on the crystal's structure and ground state.", "The gap in r²SCAN is typically 20 to 30% too narrow, by our tests."], "values": {"r²SCAN_gap_without_the_coupling_eV": 3.28, "r²SCAN_gap_with_the_coupling_eV": 3.28, "valence_top_at": "near k = (0.17, 0.17, 0)", "conduction_bottom_at": "Γ", "valence_spin_splitting_meV": 8, "conduction_spin_splitting_meV": 0, "conduction_spin_splitting_coefficient_α_eV_Å": "under 0.05"}, "structure": {"cell": {"a": 5.12, "c": 13.753}, "sites": [["Mg", "3a", 0, 0, 0], ["Ga", "3a", 0, 0, 0.2129], ["Ga", "3a", 0, 0, 0.7105], ["Sn", "3a", 0, 0, 0.5014], ["O", "9b", 0.0378, 0.3553, 0.7733], ["O", "9b", 0.0427, 0.6855, 0.2727]], "relaxed_in": "r²SCAN", "starting_structure": "a calculated one from the Alexandria database"}, "ground_state": {"method": "r²SCAN", "program": "dft", "energy_above_hull_meV_per_atom": 59, "magnetic_order": "none"}, "notes_on_the_results": {"notes": ["Without the coupling, neither edge is a threefold level that lies clear of the other bands, so no split-off energy is given.", "Spins at the valence edge: the band's two branches lie 7.8 meV apart. The edge is a valley away from the k-points at which time reversal makes them meet, so it has no linear coefficient.", "Spins at the conduction edge: the band's two branches lie within 1 meV of each other. Near Γ they have no splitting that is linear in k, or one with a coefficient under 0.05 eV Å. The fit gives about 0.028, which is too small to be resolved here."]}, "run_times": {"this_property": ["r²SCAN+SOC single point with band energies (10 atoms, 98 k-points, with a search for the band edges over many further k-points): 15 s on 16 vCPUs (AMD EPYC)."]}}